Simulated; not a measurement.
{"formula": "Mo3Mn3B4", "space_group": "Amm2", "property": "magnetic ground state among collinear orders", "method": {"name": "r²SCAN", "program": "dft", "known_error": "On metals of V to Ni other than oxides and halides in our tests, it told rightly whether a magnet has a net moment or is an antiferromagnet in 82 of 96, made strong magnets' net moments 14% too large on average, and gave moments to 13 of 22 that have no magnetic order. Its competing phases and elements may have used any of our builds. Put on one zero, their energies agreed within 0.13 meV per atom in nine of ten, but about one magnetic run in fifty ended in another state."}, "notes": ["The moments are spins alone, and a site's is that within a sphere whose radius is about 0.4 of its atom's shortest bond.", "A label such as Mo1 counts that element's sites, in the structure's order.", "Plain r²SCAN's moments in the antiferromagnetic metals that we tested were about right where the measured ones are large, but 1 to 2 μB too high where those are about 2 μB or less. Plain r²SCAN also gives moments, small or large, to many metals that have no magnetic order."], "caution": "Some of these results are doubtful; see the notes after them.", "values": {"magnetic_order": "antiferromagnetic", "kind_of_order_is_decided_in_this_method": false, "net_moment_μB_per_formula_unit": 0.0, "site_moments_μB": {"Mo1": [0.1, -0.1], "Mn1": [2.39, -2.39], "Mn2": [2.48, -2.48], "B1": [0.03, -0.03], "B2": [0.08, -0.08]}, "list_of_orders": [{"order": "parallel spins", "energy_meV_per_magnetic_atom": 0}, {"order": "the ground state's order (spins opposed in none of the Mn1–Mn2 pairs at 2.62 Å, none of the Mn1–Mn1 pairs at 3.13 Å, none of the Mn2–Mn2 pairs at 4.02 Å and all at 4.06 Å)", "energy_meV_per_magnetic_atom": 4.0}, {"order": "spins opposed in none of the Mn1–Mn2 pairs at 2.62 Å, none of the Mn1–Mn1 pairs at 3.13 Å, none of the Mn2–Mn2 pairs at 4.02 Å and half at 4.06 Å", "energy_meV_per_magnetic_atom": 20}, {"order": "spins opposed in all of the Mn1–Mn2 pairs at 2.62 Å, none of the Mn1–Mn1 pairs at 3.13 Å, none of the Mn2–Mn2 pairs at 4.02 Å and all at 4.06 Å", "energy_meV_per_magnetic_atom": 82}]}, "structure": {"cell": {"a": 3.133, "b": 8.129, "c": 8.062}, "sites": [["Mo", "2a", 0, 0, 0], ["Mo", "4d", 0, 0.1765, 0.3273], ["Mn", "2a", 0, 0, 0.6483], ["Mn", "4e", 0.5, 0.2466, 0.5776], ["B", "2b", 0.5, 0, 0.2143], ["B", "2b", 0.5, 0, 0.4469], ["B", "4e", 0.5, 0.1102, 0.8176]], "relaxed_in": "r²SCAN", "starting_structure": "a calculated one from the Materials Project"}, "ground_state": {"method": "r²SCAN", "program": "dft", "energy_above_hull_meV_per_atom": 25}, "notes_on_the_results": {"notes": ["By their coarse meshes of k-points, the list's energies can be several meV off.", "The magnetic order is undecided, since the lowest states are too close to rank with confidence. One of them has a net moment of 7.5 μB per formula unit, and the values are for another. Spins are parallel out to 4.01 Å, and opposed in all of the Mn2–Mn2 pairs at 4.03 Å and in none at 4.12 Å. The spins form alternating (001) layers, 4.0 Å apart.", "This is the lowest state found from 17 collinear starts. The list's distances and energies, per Mn, are from rougher runs with fewer k-points, on the structure relaxed from parallel spins. With the two compared states relaxed and with the full k-points, this state lies 1.3 meV per Mn below parallel spins. The list leaves out further states, from +74 up."]}}